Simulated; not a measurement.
{"reaction": "Si(tBu)(NMe2)3 → SiH(NMe2)3 + Me2C=CH2", "what": "β-Hydride elimination from tBu in (tert-butyl)tris(dimethylamino)silane, in the gas", "ligands": {"tBu": "tert-butyl", "NMe2": "dimethylamido"}, "about": "Each species is calculated as one uncharged molecule in vacuum, in its lowest form found, whatever its form in a real solid, liquid or vapour. Molecules are chosen to fill series, and some have never been made.", "series": ["β-Hydride elimination from tBu in M(tBu)(NMe2)3, in the gas", "β-Hydride elimination from X in Si(NMe2)3X, in the gas", "β-Hydride elimination from tBu in Si(tBu)Z3, in the gas"], "method": {"program": "The DFT code, in Gaussian basis sets, with all electrons and scalar relativity (X2C).", "structures": "Shapes, conformers and spins were searched with the learned potential OrbMol-v2. The lowest few of each spin were then relaxed in PBE0-D3(BJ), which also gave the harmonic vibrations. That used x2c-TZVPPall on C and H, and the energies' basis on other atoms.", "energies": "Single points on those structures, each with a search for lower electronic states, in x2c-TZVPPall (quadruple zeta from K on) with added diffuse functions, and with no counterpoise correction. Open shells are unrestricted, and so is a singlet where that lowers it. Each species has the spin that is lowest in ωB97M-V, which is the main method. ωB97M(2) is a double hybrid.", "CCSD(T)": "On restricted Hartree–Fock orbitals, in x2c-TZVPPall, plus MP2's change on going to x2c-QZVPPall with added diffuse functions. Hf to Hg instead have cc-pwCVTZ-PP and cc-pwCVQZ-PP, with core potentials. The valence is correlated, with any shells just under it, and the rest is frozen. It isn't extrapolated to a complete basis.", "thermal_terms": "An ideal gas at 1 bar, of rigid rotors with PBE0-D3(BJ)'s unscaled harmonic vibrations. The entropy of modes under about 100 cm⁻¹ is damped by Grimme's formula. Only one conformer counts, so entropies and free energies of floppy molecules are rough. All the methods share these terms, and the spin–orbit shift.", "charges_and_bond_orders": "Intrinsic charges and spin populations come from the DFT code's own form of intrinsic atomic orbitals, and bond orders are Wiberg–Mayer indices in similar orbitals.", "spin_orbit_coupling": "Only degenerate radicals' first-order lowering is counted, from their PBE0 orbitals, or for a free atom from the DFT code's built-in PBE atom."}, "check_against_measurements": "This kind of step is unchecked, as the check had no such case. On 16 measured enthalpies of reductive elimination (of H2, CH4, SiH4 or a halogen, mostly from groups 13 and 14), ωB97M-V is off by a mean of 11 kJ/mol (3.7%), and passes the marks that were set beforehand.", "check_of_the_search": "Of 139 random reactions that were searched again, with 2.5 times the effort and other random starts, 0 of 263 species and 2 of 32 saddles came out over 4 kJ/mol lower. The largest fall in a barrier was 41 kJ/mol (13%). The reaction enthalpies moved by a mean of 0.1 kJ/mol (0.04%). That leaves out 1 whose repeat hadn't ended.", "products_less_reactants": {"enthalpy_at_298_K_kJ_per_mol": {"ωB97M-V": 93.7, "PBE0-D3(BJ)": 96.4, "r²SCAN-D4": 87.0, "ωB97M(2)": 91.5, "CCSD(T)": 89.7}, "agreement": "The 5 values agree on its sign. They span 9 kJ/mol, or 10% of ωB97M-V's.", "its_parts_kJ_per_mol": {"ωB97M-V electronic energy": 107.2, "spin–orbit shift": 0.0, "PBE0-D3(BJ) zero-point energy": -14.8, "heating to 298 K": 1.4}, "PBE0-D3(BJ)_entropy_at_298_K_J_per_mol_K": 188, "ωB97M-V_Gibbs_energy_at_1_bar_kJ_per_mol": {"298 K": 38, "500 K": 0, "700 K": -37}, "D3(BJ)_dispersion's_part_of_PBE0's_value_kJ_per_mol": 33.9}, "barrier": {"path": "One step, in the reactant's spin, in which a hydrogen moves from the ligand's β carbon to the centre, through a four-membered ring. No other mechanism was searched, and one may be faster.", "search": "It's the lowest found in 40 tries with the learned potential OrbMol-v2, refined in PBE0-D3(BJ). Only the potential's own saddle, which lies close by, was followed downhill to both sides.", "check_against_measurements": "This reaction counts as unchecked, as the check had too few cases like it. A check on 9 measured activation energies (of β-hydride elimination from alkyls of B, Al and Ga, and of the decay of SiH4, Si2H6 and GeH4) missed its marks, as only 5 gave a saddle in PBE0. With ωB97M-V added for such saddles, 9 of the same cases give one, and ωB97M-V is off by a mean of 10 kJ/mol (6.3%), and most on Si2H6, whose saddle lies under its products. Its changes between like molecules are 83% off, and too few are clear for a verdict.", "from_the_separate_reactants_to_the_saddle_without_tunnelling": {"enthalpy_at_298_K_kJ_per_mol": {"ωB97M-V": 359.0, "PBE0-D3(BJ)": 345.7, "r²SCAN-D4": 334.9, "ωB97M(2)": 361.6, "CCSD(T)": 360.0}, "agreement": "The 5 values agree on its sign. They span 27 kJ/mol, or 7% of ωB97M-V's.", "its_parts_kJ_per_mol": {"ωB97M-V electronic energy": 370.0, "spin–orbit shift": 0.0, "PBE0-D3(BJ) zero-point energy": -8.7, "heating to 298 K": -2.3}, "PBE0-D3(BJ)_entropy_at_298_K_J_per_mol_K": -14, "ωB97M-V_Gibbs_energy_at_1_bar_kJ_per_mol": {"298 K": 363, "500 K": 367, "700 K": 370}, "D3(BJ)_dispersion's_part_of_PBE0's_value_kJ_per_mol": -0.4}, "saddle_in_PBE0-D3(BJ)": {"imaginary_wavenumber_cm⁻¹": 657, "breaking": [{"bond": "C–H", "length_Å": 1.664, "order": 0.23}, {"bond": "Si–C", "length_Å": 2.381, "order": 0.27}], "forming": [{"bond": "Si–H", "length_Å": 1.596, "order": 0.43}], "moving_hydrogen's_intrinsic_charge_e": -0.17, "centre's_intrinsic_charge_e": 1.32, "atoms_Å": "Si 0.000 0.000 0.000; C -2.424 1.306 1.550; C -2.299 0.149 0.602; C -3.271 0.119 -0.551; C -1.788 -1.064 1.033; H -2.096 2.246 1.098; H -3.471 1.437 1.851; H -1.836 1.152 2.455; H -2.929 -0.522 -1.366; H -4.241 -0.267 -0.213; H -3.453 1.112 -0.961; H -2.094 -1.982 0.542; H -1.446 -1.178 2.056; H -0.241 -1.470 0.573; C 0.089 -2.250 -1.716; N 0.253 -0.834 -1.508; C 0.665 -0.196 -2.737; H -0.714 -2.461 -2.437; H -0.151 -2.756 -0.782; H 1.007 -2.700 -2.116; H 0.921 0.846 -2.572; H -0.116 -0.243 -3.508; H 1.551 -0.700 -3.144; C 0.986 1.342 2.294; N 1.033 0.228 1.384; C 1.752 -0.886 1.943; H 0.344 2.133 1.913; H 1.984 1.768 2.469; H 0.594 1.033 3.275; H 2.774 -0.591 2.210; H 1.817 -1.704 1.226; H 1.277 -1.277 2.858; C -0.969 2.162 -1.515; N -0.001 1.662 -0.576; C 1.121 2.561 -0.458; H -1.608 1.365 -1.886; H -0.473 2.607 -2.388; H -1.613 2.943 -1.085; H 0.846 3.513 0.017; H 1.926 2.112 0.117; H 1.523 2.808 -1.453"}}, "rates": {"method": "Transition-state theory for this one path, with no tunnelling or recrossing. It's capped where the step or its reverse would outrun the collisions of hard spheres 5 Å across. It's the forward rate alone, in the high-pressure limit, so a small molecule at a reactor's pressure can be far slower, and a surface far faster. The rates aren't checked against measurements, and an error of 10 kJ/mol changes one 8-fold at 300 °C. The methods share their entropies, whose error can be tenfold too, and isn't in the spread.", "200 °C": {"log10_of_the_rate_per_s": {"ωB97M-V": -27.4, "PBE0-D3(BJ)": -26.0, "r²SCAN-D4": -24.8, "ωB97M(2)": -27.7, "CCSD(T)": -27.5}, "spread_across_methods_in_powers_of_ten": 2.9, "in_ωB97M-V": {"set_by": "the saddle", "ΔH_kJ_per_mol": 358, "log10_of_the_prefactor_of_exp(−ΔH/RT)_per_s": 12.1}}, "300 °C": {"log10_of_the_rate_per_s": {"ωB97M-V": -20.5, "PBE0-D3(BJ)": -19.2, "r²SCAN-D4": -18.3, "ωB97M(2)": -20.7, "CCSD(T)": -20.5}, "spread_across_methods_in_powers_of_ten": 2.4, "in_ωB97M-V": {"set_by": "the saddle", "ΔH_kJ_per_mol": 357, "log10_of_the_prefactor_of_exp(−ΔH/RT)_per_s": 12.1}}, "400 °C": {"log10_of_the_rate_per_s": {"ωB97M-V": -15.6, "PBE0-D3(BJ)": -14.5, "r²SCAN-D4": -13.7, "ωB97M(2)": -15.7, "CCSD(T)": -15.6}, "spread_across_methods_in_powers_of_ten": 2.1, "in_ωB97M-V": {"set_by": "the saddle", "ΔH_kJ_per_mol": 357, "log10_of_the_prefactor_of_exp(−ΔH/RT)_per_s": 12.1}}}, "species": [{"species": "Si(tBu)(NMe2)3", "name": "(tert-butyl)tris(dimethylamino)silane", "formula": "C10H27N3Si", "spin": "singlet", "starts_relaxed": {"by the learned potential": 32, "by DFT, until clearly higher": 2}, "in_PBE0-D3(BJ)": {"bonds_to_the_centre": [{"ligand": "tBu", "count": 1, "distances_Å": {"Si–C": 1.918}, "bond_order": 0.77, "relaxed_force_constant_N_per_m": 239, "ligand's_intrinsic_charge_e": -0.29}, {"ligand": "NMe2", "count": 3, "distances_Å": {"Si–N": 1.727}, "bond_order": 0.83, "relaxed_force_constant_N_per_m": 396, "ligand's_intrinsic_charge_e": -0.36}], "angles_degrees": {"C–Si–N": [110, 111], "N–Si–N": [105, 110]}, "centre's_charge_e": {"intrinsic": 1.39, "Bader": 3.06}, "dipole_moment_D": 0.39, "highest_filled_level_eV": -6.0, "orbital_gap_eV": 5.74, "zero_point_energy_kJ_per_mol": 974.6, "entropy_at_298_K_J_per_mol_K": 594, "strongest_harmonic_infrared_bands_[cm⁻¹,km/mol]": [[1019, 357], [1326, 206], [2967, 344], [2973, 264], [3009, 326]], "atoms_Å": "Si 0.000 0.000 0.000; C -2.213 1.073 1.374; C -1.787 -0.215 0.663; C -2.826 -0.541 -0.410; C -1.793 -1.335 1.711; H -2.257 1.925 0.696; H -3.211 0.939 1.809; H -1.536 1.334 2.190; H -2.590 -1.452 -0.961; H -3.808 -0.683 0.059; H -2.935 0.260 -1.142; H -2.794 -1.429 2.146; H -1.095 -1.128 2.525; H -1.529 -2.310 1.297; C -0.124 -2.495 -1.324; N 0.301 -1.121 -1.278; C 1.339 -0.847 -2.242; H -0.556 -2.741 -2.303; H -0.876 -2.705 -0.568; H 0.712 -3.192 -1.157; H 1.606 0.210 -2.226; H 1.002 -1.095 -3.256; H 2.252 -1.430 -2.049; C 1.863 -1.462 1.460; N 1.160 -0.222 1.265; C 1.233 0.649 2.408; H 1.828 -2.067 0.555; H 1.444 -2.059 2.285; H 2.919 -1.277 1.699; H 0.753 0.218 3.301; H 0.750 1.603 2.197; H 2.278 0.857 2.675; C -0.643 2.246 -1.482; N 0.262 1.608 -0.562; C 1.518 2.305 -0.462; H -1.571 1.683 -1.575; H -0.208 2.329 -2.489; H -0.900 3.262 -1.153; H 1.383 3.308 -0.035; H 2.212 1.753 0.168; H 1.989 2.437 -1.448"}}, {"species": "SiH(NMe2)3", "name": "tris(dimethylamino)silane (3DMAS)", "formula": "C6H19N3Si", "spin": "singlet", "starts_relaxed": {"by the learned potential": 32, "by DFT, until clearly higher": 3}, "in_PBE0-D3(BJ)": {"bonds_to_the_centre": [{"ligand": "H", "count": 1, "distances_Å": {"Si–H": 1.49}, "bond_order": 0.85, "relaxed_force_constant_N_per_m": 272, "ligand's_intrinsic_charge_e": -0.19}, {"ligand": "NMe2", "count": 3, "distances_Å": {"Si–N": 1.72}, "bond_order": 0.83, "relaxed_force_constant_N_per_m": 409, "ligand's_intrinsic_charge_e": -0.37}], "angles_degrees": {"H–Si–N": [104, 118], "N–Si–N": [106, 120]}, "centre's_charge_e": {"intrinsic": 1.27, "Bader": 3.05}, "dipole_moment_D": 0.65, "highest_filled_level_eV": -5.84, "orbital_gap_eV": 5.58, "zero_point_energy_kJ_per_mol": 676.4, "entropy_at_298_K_J_per_mol_K": 493, "strongest_harmonic_infrared_bands_[cm⁻¹,km/mol]": [[1024, 388], [1248, 169], [1331, 208], [2979, 543], [3016, 316]], "atoms_Å": "Si 0.000 0.000 0.000; H -1.024 0.821 -0.705; C -0.105 -2.627 0.868; N -0.744 -1.541 0.170; C -1.816 -1.969 -0.690; H -0.821 -3.164 1.503; H 0.692 -2.250 1.511; H 0.335 -3.361 0.178; H -1.476 -2.673 -1.464; H -2.604 -2.472 -0.115; H -2.267 -1.111 -1.192; C 1.424 1.523 1.830; N 0.462 0.478 1.583; C -0.320 0.158 2.751; H 0.942 2.440 2.196; H 2.155 1.215 2.589; H 1.965 1.768 0.916; H -1.063 -0.602 2.516; H -0.846 1.041 3.141; H 0.318 -0.223 3.560; C 1.340 0.556 -2.359; N 1.406 0.160 -0.977; C 2.662 -0.445 -0.613; H 2.116 1.296 -2.594; H 1.482 -0.294 -3.043; H 0.372 1.007 -2.580; H 2.868 -1.353 -1.198; H 3.498 0.248 -0.779; H 2.662 -0.717 0.443"}}, {"species": "Me2C=CH2", "name": "isobutene", "formula": "C4H8", "smiles": "C=C(C)C", "spin": "singlet"}], "run_times": ["search over shapes, conformers and spins, with the learned potential OrbMol-v2, 3 runs (12 to 41 atoms): 18 to 321 s each on 4 vCPUs (AMD EPYC, Intel Xeon).", "PBE0-D3(BJ) relaxations and vibrations, in the DFT code, 2 runs (29 to 41 atoms): 75 to 268 s each on 16 vCPUs (AMD EPYC).", "single points in four functionals, with PBE0's charges and bond orders, in the DFT code, 3 runs (29 to 41 atoms): 69 to 336 s each on 16 vCPUs (AMD EPYC).", "PBE0-D3(BJ) relaxations and vibrations, in the DFT code (12 atoms): 16 s on 4 vCPUs (AMD EPYC).", "single points in four functionals, with PBE0's charges and bond orders, in the DFT code (12 atoms): 53 s on 4 vCPUs (AMD EPYC).", "CCSD(T) in a triple-zeta basis, and MP2 in a quadruple-zeta one, in the DFT code, 3 runs (29 to 41 atoms): 32 to 105 s each on one H200.", "CCSD(T) in a triple-zeta basis, and MP2 in a quadruple-zeta one, in the DFT code (12 atoms): 16 s on 8 vCPUs (AMD EPYC).", "search for the saddle point, with the learned potential OrbMol-v2 (41 atoms): 3,095 s on 4 vCPUs (AMD EPYC).", "PBE0-D3(BJ) saddle search and vibrations, in the DFT code (41 atoms): 374 s on 16 vCPUs (AMD EPYC)."]}